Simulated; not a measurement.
{"formula": "BaPr2Ti3O10", "space_group": "Cmcm", "property": "orbital make-up of the electronic states", "method": {"name": "r²SCAN, with Löwdin's projections of the states", "program": "our DFT code", "known_error": "In our tests on 61 crystals, our DFT code and VASP agreed within 0.05 eV on a centre and 1 point on a share nine times in ten, but another choice of orbitals often changes a share by 10 to 60% of itself, and typically moves a centre by 0.1 eV, or by 0.3 for an early metal's d and 0.7 for a metal's p."}, "notes": ["Our DFT code projects the states on free atoms' orbitals, made orthogonal by Löwdin's method, and our own script averages over energy, so counts and shares are approximate.", "A shell's centre is the mean energy of the middle 80% of its filled states, over all its element's atoms, and its marks are the means around their 10% and 90% points. Its count includes its share of the bonds, so a formally empty shell has one too.", "What a shell has below the lowest energy that is counted, as in the 2s bands of N, O and F, is left out, so its count can be short.", "Energies are from the valence-band top, and states are counted down to −12 eV, or −17 for Ba 5p. A shell may have gaps between its marks, so its centre is a mean and needn't be a level. Weight in a distant band can pull a mark far out, and the centre too.", "The shares of the highest filled and the lowest empty state are means over any states that are degenerate with them. Those within 0.3 eV can differ, since a flatter band nearby can outweigh that state.", "The rest of the states lies in shells that aren't named, such as most elements' outer s, or in no orbital, as between the atoms. Most metals' empty p shells aren't projected on, so their neighbours' counts and shares take in part of that weight.", "The empty d shell of Ba is projected on for the shares, and not for the counts.", "The d shells of Ba and Pr are wide enough to take in part of the neighbours' states, so their weight in the filled states can be too high.", "These states are calculated without spin–orbit coupling, which would split Ba 5p.", "The remaining notes are on the crystal's structure and ground state.", "Pr is calculated as trivalent, with its 4f electrons held in the core, so their moment and levels are left out. Its PAW file is pslibrary's, regenerated with an added f projector that was set by agreement with VASP.", "Pr's filled 4f level can really lie above the anions' bands, and narrow the gap greatly.", "The gap in r²SCAN is usually too narrow, unless a real 4f level lies inside it."], "values": {"filled_shells": {"Ba 5p": {"electrons_per_atom": 5.9, "centre_eV": -10.34, "lower_mark_eV": -10.7, "upper_mark_eV": -9.2}, "Pr 5d": {"electrons_per_atom": 1.2, "centre_eV": -2.75, "lower_mark_eV": -4.1, "upper_mark_eV": -0.9}, "Ti 3d": {"electrons_per_atom": 2.0, "centre_eV": -3.02, "lower_mark_eV": -4.1, "upper_mark_eV": -1.4}, "O 2p": {"electrons_per_atom": 4.9, "centre_eV": -2.09, "lower_mark_eV": -3.9, "upper_mark_eV": -0.6}}, "shares_within_0.3_eV_of_the_valence_band_top_percent": {"O 2p": 96, "Pr 5d": 1, "Ti 3d": 1, "the rest": 2}, "shares_within_0.3_eV_of_the_conduction_band_bottom_percent": {"Ti 3d": 90, "Pr 5d": 6, "O 2p": 4}, "shares_of_the_highest_filled_state_percent": {"O 2p": 98, "the rest": 1}, "shares_of_the_lowest_empty_state_percent": {"Ti 3d": 93, "Pr 5d": 7}}, "structure": {"cell": {"a": 3.906, "b": 28.292, "c": 7.654}, "sites": [["Ba", "4c", 0, 0.2583, 0.25], ["Pr", "4c", 0, 0.4271, 0.25], ["Pr", "4c", 0, 0.5799, 0.25], ["Ti", "4a", 0, 0, 0], ["Ti", "8f", 0, 0.1468, 0.505], ["O", "4b", 0, 0.5, 0], ["O", "4c", 0, 0.1456, 0.25], ["O", "4c", 0, 0.8759, 0.25], ["O", "4c", 0, 0.9852, 0.25], ["O", "8f", 0, 0.0668, 0.0459], ["O", "8f", 0, 0.2077, 0.5443], ["O", "8f", 0, 0.3679, 0.0072]], "relaxed_in": "r²SCAN", "starting_structure": "a calculated one from the Materials Project"}, "ground_state": {"method": "r²SCAN", "program": "our DFT code", "energy_above_hull_meV_per_atom": 4, "magnetic_order_without_4f_moments": "none"}, "notes_on_the_results": {"notes": ["The highest energy at which Ba 5p holds most of the states is −9.96 eV, and the next band begins 5.30 eV above that."]}, "run_times": {"this_property": ["Our DFT code, r²SCAN single point with density of states, 2 runs (32 atoms, 196 k-points, 1,568-point k-mesh for the density of states): 2.6 to 2.9 min each on 16 vCPUs (AMD EPYC).", "Of these, the runs added for the analysis of the shells (methods run: r²SCAN) used 46 vCPU-minutes.", "Of these, the runs added for the analysis of the band edges (methods run: r²SCAN) used 41 vCPU-minutes.", "A calculation may also rest on runs that weren't added for it."]}}